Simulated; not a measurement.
{"formula": "Sr10O(PO4)6", "space_group": "P3", "property": "refractive index and optical absorption", "method": {"name": "r²SCAN by independent particles, moved to HSE06's gap, without excitons, local fields, phonons or spin–orbit coupling", "program": "dft", "known_error": "In our tests on 54 crystals with direct gaps over 1.2 eV, it missed the refractive index measured below the gap by 3% on average, while Abbe numbers were about a quarter too high, and absorption near the edge was often only half the measured."}, "notes": ["The remaining notes are on the crystal's structure and ground state.", "The gap in r²SCAN is typically 20 to 30% too narrow, by our tests."], "caution": "Some of these results are doubtful; see the notes after them.", "values": {"refractive_index_at_long_wavelengths": 1.66, "electronic_permittivity": 2.75, "refractive_index_at_589_nm": 1.67, "refractive_index_at_589_nm_by_polarisation": {"across c": 1.67, "along c": 1.68}, "birefringence_at_long_wavelengths": 0.005, "birefringence_at_589_nm": 0.008, "abbe_number": 59, "onset_of_direct_absorption_at_1_per_μm_eV": 4.43, "onset_above_band_gap_eV": 0.18, "onset_of_direct_absorption_at_10_per_μm_eV": 7.83, "direct_absorption_at_589_nm_per_μm": 0, "efficiency_of_an_ideal_solar_cell_0.5_μm_thick_by_direct_absorption_percent": 0.0}, "structure": {"cell": {"a": 9.744, "c": 7.264}, "sites": [["Sr", "1a", 0, 0, 0], ["Sr", "1a", 0, 0, 0.4913], ["Sr", "1b", "1/3", "2/3", 0.0292], ["Sr", "1b", "1/3", "2/3", 0.5213], ["Sr", "3d", 0.4107, 0.3492, 0.7672], ["Sr", "3d", 0.4299, 0.1086, 0.2547], ["P", "3d", 0.027, 0.3039, 0.7613], ["P", "3d", 0.0727, 0.7083, 0.2644], ["O", "1c", "2/3", "1/3", 0.164], ["O", "3d", 0.038, 0.611, 0.0851], ["O", "3d", 0.0954, 0.8799, 0.7281], ["O", "3d", 0.1448, 0.4837, 0.7727], ["O", "3d", 0.1833, 0.1831, 0.254], ["O", "3d", 0.1952, 0.4496, 0.2867], ["O", "3d", 0.3054, 0.0687, 0.94], ["O", "3d", 0.3649, 0.0951, 0.6074], ["O", "3d", 0.4063, 0.4075, 0.4288]], "relaxed_in": "r²SCAN", "starting_structure": "a calculated one from the Materials Project"}, "ground_state": {"method": "r²SCAN", "program": "dft", "energy_above_hull_meV_per_atom": 14, "magnetic_order": "none"}, "notes_on_the_results": {"notes": ["Every transition is moved up by 1.01 eV, which makes the least direct gap 4.26 eV, as in HSE06. That is also its band gap.", "The transition across r²SCAN's least direct gap, at Γ, is weak: its Kane energy 2|p|²/m is 0.08 eV, as a mean over polarisations (0.12 across c and 0.00 along c). That is summed over the 2 transitions within about 0.03 eV of the lowest. The first transition at that point whose mean Kane energy is 1 eV or more lies 2.88 eV higher.", "Some polarisation reaches 1 per μm at 4.42 eV, but from 5.04 to 6.13 eV none does, and only at 6.27 eV do they all. By axis, it is first reached at 6.13 eV across c and 4.42 eV along c. In between, the strongest absorption falls back to 0.00 per μm, at 5.18 eV.", "Up to 11 eV, the mean ε₂, smoothed by 0.1 eV, has peaks of 0.41 at 4.7 eV and 3.4 at 10.5 eV.", "A weaker band lies below the main absorption, and the onset at 1 per μm may be either's.", "The onsets share the error of HSE06's gap. In our tests on crystals other than halides to which it gave 4 to 6 eV, HSE06 missed 14 measured band gaps by 0.4 eV on average, nearly always too narrow, and 28 edges of absorption by as much, either way."]}, "run_times": {"this_property": ["HSE06 single point with band energies (41 atoms, 9 k-points, bands at 3 k-points): 47 s on 16 vCPUs (AMD EPYC).", "r²SCAN single point with independent-particle optics (41 atoms, 36 k-points, 316 bands, k·p interpolation between the k-points): 70 s on 16 vCPUs (AMD EPYC).", "r²SCAN single point with independent-particle optics (41 atoms, 36 k-points, 1 k-point for the optics, 115 empty bands): 40 s on 16 vCPUs (AMD EPYC).", "Together these used 42 vCPU-minutes."]}}